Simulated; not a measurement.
{"material": "Er on InAlP₂(110)", "family": "semiconductors under one contact", "design": {"semiconductor": "InAlP2", "face": "(110)", "contact": "Er"}, "name": "Er on InAlP₂(110)", "semiconductor": "InAlP2", "semiconductor_face": "(110)", "contact": "Er", "contact_structure": "hcp", "contact_space_group": "P6_3/mmc", "spin": "none, so any magnetic order is left out", "terminating_element": null, "segregated_element": null, "method": "Periodic cells of alternating semiconductor and contact, each with two interfaces and its own orientation of the contact, which takes the strain. The learned potential PET-MAD chose each cell's endings and arrangement. Our DFT code then relaxed all but the semiconductor's middle in r²SCAN (PAW, 480 eV). A barrier joins r²SCAN's Fermi level to the bulk's HSE06 band edges through the electrostatic potential in that middle, with spin–orbit coupling in the valence edge. It and the interface energy are means of the cell's two interfaces. The interface energy is against the bulk semiconductor and the strained contact, whose strain energy is the learned potential's, at the chemical potentials given, which are in the middle of any range that is left free, and against the pure element for any added atoms. That with no reservoir has each cell at the potentials that favour it least, of those that the two crystals allow with the difference between the two mixed elements held as given. A relaxation has settled once its forces are under 0.12 eV/Å and the next step promises under 0.03 eV, or once they are under 0.35 eV/Å and two steps have gained under 0.03 eV.", "check_against_measurements": {"summary": "The calculated electron barriers were compared with 84 published values, for cleanly laid metals and a few silicides on 16 semiconductors, and their difference between two semiconductors under one contact was 0.42 eV off (root mean square), or 0.38 eV without two partly finished cases. Diamond, SiC, GaN and ZnO were then set aside, as their barriers had been 0.6 to 1.2 eV off in separate checks of changing the contact, and on the other eleven it was 0.30 eV off, against 0.58 eV for predicting none, with barriers that were 0.16 eV too low on average, and nearly 0.4 eV on ZnS, ZnTe and CdTe. The difference between two contacts on one III–V crystal was worse than predicting none, and so was that between two nitrides or other such compounds on Si or Ge. On Ge, counting a later comparison, six of the seven contacts that were calculated under 0.35 eV measure 0.49 to 0.60. The ordered alloys, InAs, GaSb, AlSb, AlP, BP, BAs, BeTe, CdSe, the polar faces of CdS, compound contacts on any of these but Si and Ge, hole barriers, interface energies and the effect of changing the face are unchecked.", "properties": {"electron barrier": {"bar": "missed, with an error in a change of 0.42 eV, against a bar of 0.40 and 1.50 for predicting no change, once two partly finished cases are counted", "least_change_taken_as_resolved": "0.45 eV"}}, "failed": {"a barrier's change between two contacts on one III–V crystal": "an error in a change of 0.22 eV, against a bar of 0.40 and 0.17 for predicting no change", "a barrier's change between two nitrides or other such compounds on Si or Ge": "an error in a change of 0.36 eV, against a bar of 0.40 and 0.26 for predicting no change"}}, "known_limit": "Where our DFT code holds a lanthanide's 4f shell in the core, it uses pslibrary's PAW files with an added f projector. That projector was set by agreement with VASP, so a repeat in VASP isn't wholly independent.", "notes": ["the 4f electrons of Er are held in the core, as for a trivalent atom", "every interface is clean and at 0 K; the search lets the outer 3 to 4 Å of each crystal mix, which for a reactive metal can take up most or all of the contact, as that may be only 11 Å thick", "the search is short and can miss the lowest arrangement, and the barriers have no image lowering or band bending", "the k-mesh is shifted to leave out the zone's centre, so states at a band's very edge aren't sampled; a negative barrier means that the Fermi level lies in the band, and its size is rough", "VASP supplied the band edges' small steps from the k-mesh to the true extrema, and the spin–orbit shift", "the learned potential was given Y in place of Er", "the two mixed elements' chemical potentials differ as the energies of formation of InP and AlP do, or as nearly as the contact allows", "InAlP₂ is an ordered crystal, which stands for the alloy with equal parts"], "caution": "Some of these results are doubtful; see the notes after them.", "electron_barrier_eV": 1.04, "hole_barrier_eV": 1.2, "hse06_band_gap_eV": 2.23, "interface_energy_J_per_m2": -3.97, "interface_energy_with_no_reservoir_J_per_m2": -3.59, "values_are": "means over the cells", "cells_without_a_result": 0, "barrier_standard_error_eV": 0.14, "barrier_standard_error_is": "from the 0.14 eV by which such a contact's cells usually scatter", "chemical_potentials_against_the_elements_eV": {"In": -0.36, "Al": -1.1, "P": -0.36, "Er": 0.0}, "cells": [{"contact_face": "(10-11)", "contact_strains_percent": [6.1, -5.3], "area_angstrom2": 45.7, "formula": "Al12Er20In13P31", "electron_barrier_eV": 1.04, "hole_barrier_eV": 1.2, "interface_energy_J_per_m2": -3.97, "depth_of_the_deepest_atom_whose_bonding_differs_from_the_bulks_angstrom": 3.8, "k_mesh": [4, 4, 1], "largest_force_eV_per_angstrom": 0.089, "relaxation_settled": true, "thickest_mixed_layer_angstrom": 6.8, "contact_atoms": 20, "contact_atoms_over_3.6_angstrom_from_the_semiconductors": 0, "structure_from_the_learned_potential": {"lattice_angstrom": [[4.012, 5.692, 0.0], [-4.012, 5.692, 0.0], [1.674, -2.01, 39.706]], "species": ["P", "Er", "Er", "P", "Er", "Er", "P", "Er", "P", "P", "Er", "In", "Er", "P", "In", "P", "P", "Al", "Al", "In", "In", "P", "P", "Al", "P", "Al", "P", "In", "In", "P", "P", "Al", "P", "Al", "P", "In", "In", "P", "P", "Al", "P", "Al", "P", "In", "In", "P", "P", "Al", "P", "Al", "P", "P", "In", "P", "In", "Er", "Al", "In", "Al", "P", "Er", "P", "Er", "Er", "P", "P", "Er", "Er", "Er", "P", "Er", "Er", "Er", "Er", "Er", "Er"], "cartesian_positions_angstrom": [[1.631, 7.247, -18.551], [1.332, 4.56, -17.928], [0.345, 1.082, -18.198], [-0.3, 10.26, -16.448], [-1.678, 3.611, -16.293], [-0.555, 7.303, -16.277], [0.845, 2.594, -16.089], [1.534, 4.528, -14.284], [1.672, 7.371, -14.363], [-1.138, 5.297, -14.231], [0.407, 0.797, -14.124], [-0.678, 7.692, -13.12], [-1.901, 3.499, -12.298], [-0.445, 10.249, -12.124], [1.102, 3.264, -11.491], [-1.951, 6.898, -10.162], [2.021, 7.184, -10.214], [-0.093, 11.436, -10.054], [0.189, 5.645, -9.998], [-1.964, 8.486, -8.052], [2.0, 8.537, -8.055], [-0.006, 10.106, -8.052], [0.03, 4.384, -7.981], [-4.012, 5.692, -6.018], [-2.006, 6.986, -6.018], [0.0, 5.692, -6.018], [2.006, 6.986, -6.018], [2.006, 2.846, -4.012], [-2.006, 2.846, -4.012], [0.0, 10.09, -4.012], [0.0, 4.398, -4.012], [-4.012, 5.692, -2.006], [-2.006, 6.986, -2.006], [0.0, 5.692, -2.006], [2.006, 6.986, -2.006], [2.006, 2.846, 0.0], [-2.006, 2.846, 0.0], [0.0, 10.09, 0.0], [0.0, 4.398, 0.0], [-4.012, 5.692, 2.006], [-2.006, 6.986, 2.006], [0.0, 5.692, 2.006], [2.006, 6.986, 2.006], [2.006, 2.846, 4.012], [-2.006, 2.846, 4.012], [0.0, 10.09, 4.012], [0.0, 4.398, 4.012], [-4.012, 5.692, 6.018], [-2.006, 6.986, 6.018], [0.0, 5.692, 6.018], [2.006, 6.986, 6.018], [0.129, 4.267, 7.912], [-2.025, 2.889, 8.036], [0.03, 10.268, 8.211], [-1.774, 8.347, 8.183], [0.134, 1.233, 9.909], [-0.087, 5.209, 10.068], [1.283, 7.559, 10.596], [-0.448, 9.636, 10.67], [1.204, 3.471, 11.297], [-1.305, 7.083, 12.152], [-3.509, 5.428, 12.375], [-1.283, 3.714, 12.685], [1.837, 5.616, 12.941], [-0.512, 5.753, 14.603], [2.412, 7.652, 14.68], [-3.194, 6.437, 15.215], [-0.217, 8.561, 15.17], [-0.996, 3.729, 16.552], [1.673, 2.955, 17.113], [1.726, 5.791, 16.595], [0.231, 9.603, 18.508], [-0.954, 6.625, 18.488], [1.692, 7.327, 20.573], [0.03, 1.253, 18.807], [1.018, 4.184, 19.711]]}, "structure_relaxed_in_r2scan": {"lattice_angstrom": [[4.012, 5.692, 0.0], [-4.012, 5.692, 0.0], [1.519, -1.952, 39.027]], "species": ["P", "Er", "Er", "P", "Er", "Er", "P", "Er", "P", "P", "Er", "In", "Er", "P", "In", "P", "P", "Al", "Al", "In", "In", "P", "P", "Al", "P", "Al", "P", "In", "In", "P", "P", "Al", "P", "Al", "P", "In", "In", "P", "P", "Al", "P", "Al", "P", "In", "In", "P", "P", "Al", "P", "Al", "P", "P", "In", "P", "In", "Er", "Al", "In", "Al", "P", "Er", "P", "Er", "Er", "P", "P", "Er", "Er", "Er", "P", "Er", "Er", "Er", "Er", "Er", "Er"], "cartesian_positions_angstrom": [[1.582, 7.234, -18.332], [1.422, 4.472, -17.888], [0.29, 0.988, -18.034], [-0.273, 10.196, -16.368], [-1.664, 3.583, -16.252], [-0.53, 7.346, -16.285], [0.848, 2.576, -16.065], [1.5, 4.53, -14.29], [1.684, 7.332, -14.322], [-1.13, 5.261, -14.204], [0.415, 0.717, -14.196], [-0.74, 7.771, -13.295], [-1.88, 3.44, -12.333], [-0.397, 10.233, -12.134], [1.13, 3.255, -11.519], [-1.972, 6.902, -10.136], [2.01, 7.165, -10.238], [-0.092, 11.433, -10.057], [0.151, 5.637, -9.988], [-1.978, 8.483, -8.052], [1.995, 8.53, -8.074], [-0.018, 10.107, -8.052], [0.023, 4.38, -7.97], [-4.012, 5.692, -6.018], [-2.006, 6.986, -6.018], [0.0, 5.692, -6.018], [2.006, 6.986, -6.018], [2.006, 2.846, -4.012], [-2.006, 2.846, -4.012], [0.0, 10.09, -4.012], [0.0, 4.398, -4.012], [-4.012, 5.692, -2.006], [-2.006, 6.986, -2.006], [0.0, 5.692, -2.006], [2.006, 6.986, -2.006], [2.006, 2.846, 0.0], [-2.006, 2.846, 0.0], [0.0, 10.09, 0.0], [0.0, 4.398, 0.0], [-4.012, 5.692, 2.006], [-2.006, 6.986, 2.006], [0.0, 5.692, 2.006], [2.006, 6.986, 2.006], [2.006, 2.846, 4.012], [-2.006, 2.846, 4.012], [0.0, 10.09, 4.012], [0.0, 4.398, 4.012], [-4.012, 5.692, 6.018], [-2.006, 6.986, 6.018], [0.0, 5.692, 6.018], [2.006, 6.986, 6.018], [0.169, 4.227, 7.926], [-2.017, 2.9, 8.026], [0.019, 10.273, 8.212], [-1.735, 8.273, 8.224], [0.093, 1.302, 9.951], [-0.037, 5.109, 10.085], [1.298, 7.591, 10.569], [-0.485, 9.641, 10.662], [1.199, 3.45, 11.475], [-1.316, 7.021, 11.928], [-3.528, 5.435, 12.349], [-1.268, 3.803, 12.642], [1.821, 5.727, 12.885], [-0.569, 5.87, 14.53], [2.386, 7.749, 14.569], [-3.25, 6.506, 15.048], [-0.226, 8.682, 14.855], [-1.125, 3.715, 16.504], [1.624, 3.057, 16.734], [1.688, 5.849, 16.352], [-0.078, 9.795, 18.139], [-0.94, 6.681, 17.98], [1.69, 7.462, 19.696], [0.351, 1.353, 18.717], [0.793, 4.309, 19.256]]}}], "notes_on_the_results": {"notes": ["in cell 1 the two interfaces together are rich in the semiconductor's anions, as the search could choose among a face's endings and add atoms; a real contact with fewer to draw on could have another barrier", "in cell 1 none of the contact's atoms is clear of the semiconductor's, so the Fermi level is the reacted layer's, which needn't be a metal", "in its cell the two crystals have mixed, so the interface isn't abrupt: the barrier there is that of the mixed layer found, and not of the contact's own crystal and face, and the interface energy includes the heat of that reaction, as far as this thin cell and short search let it go", "the search could add or remove atoms at the chemical potentials given, as if from a reservoir, and the interface energy includes what that gained; had the two crystals been their only source, with pure elements left over or the alloy's proportions shifted, the same cells would give −3.59 J/m², or less if those elements reacted in turn", "in cell 1 the thin contact has sheared, changed its structure or lost its order, as most atoms in its middle have left its crystal's sites, and the interface energy includes what that gained", "the learned potential has this contact's own cell up to 4% from r²SCAN's, so its choice of cells, and the strain energy that the interface energy rests on, are less sure"]}, "run_times": ["structure search with the learned potential PET-MAD, 3 runs (76 to 189 atoms): 363 to 1,018 s each on 16 vCPUs (AMD EPYC).", "r²SCAN relaxation in our DFT code (76 atoms): 141 s on 16 vCPUs (AMD EPYC).", "r²SCAN single point in our DFT code (76 atoms): 168 s on 16 vCPUs (AMD EPYC)."]}